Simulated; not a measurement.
{"formula": "C8H11ClN4S", "space_group": "P-1", "property": "electric field gradients and quadrupole couplings", "method": {"name": "r²SCAN+rVV10", "program": "dft", "known_error": "In our tests on 74 crystals, 83 quadrupole couplings of various elements lay typically 10% from the measured ones, and within 25% four times in five, though small ones can be far off."}, "notes": ["The gradients are for atoms at rest. Vzz is the tensor's principal value of largest size. A coupling is the size of eQVzz/h, for the isotope's tabulated quadrupole moment Q (Stone, IAEA, INDC(NDS)-0833, 2021). A site's number counts its element's sites in the structure's order.", "Our tests had no ²H, and no ¹⁴N in a molecule. Where water or a CH₃, NH₃ or NH₄ group turns, a measured coupling is an average, and can be far smaller.", "The remaining notes are on the crystal's structure and ground state.", "In a crystal of molecules, the gap in r²SCAN+rVV10 was typically 35 to 45% narrower than by G₀W₀ in our tests."], "caution": "Some of these results are doubtful; see the notes after them.", "values": {"sites": {"C1": {"Vzz_1e21_V_per_m2": 3.37, "asymmetry": 0.21}, "C2": {"Vzz_1e21_V_per_m2": 3.02, "asymmetry": 0.59}, "C3": {"Vzz_1e21_V_per_m2": 1.25, "asymmetry": 0.2}, "C4": {"Vzz_1e21_V_per_m2": 3.21, "asymmetry": 0.57}, "C5": {"Vzz_1e21_V_per_m2": -3.32, "asymmetry": 0.39}, "C6": {"Vzz_1e21_V_per_m2": 2.8, "asymmetry": 0.09}, "C7": {"Vzz_1e21_V_per_m2": 2.05, "asymmetry": 0.27}, "C8": {"Vzz_1e21_V_per_m2": 3.32, "asymmetry": 0.02}, "H1": {"Vzz_1e21_V_per_m2": 2.6, "asymmetry": 0.09, "isotope": "2H", "quadrupole_coupling_size_MHz": 0.18, "highest_NQR_line_MHz": 0.139}, "H2": {"Vzz_1e21_V_per_m2": 2.76, "asymmetry": 0.06, "isotope": "2H", "quadrupole_coupling_size_MHz": 0.191, "highest_NQR_line_MHz": 0.146}, "H3": {"Vzz_1e21_V_per_m2": 2.84, "asymmetry": 0.04, "isotope": "2H", "quadrupole_coupling_size_MHz": 0.196, "highest_NQR_line_MHz": 0.149}, "H4": {"Vzz_1e21_V_per_m2": 2.72, "asymmetry": 0.08, "isotope": "2H", "quadrupole_coupling_size_MHz": 0.188, "highest_NQR_line_MHz": 0.145}, "H5": {"Vzz_1e21_V_per_m2": 2.69, "asymmetry": 0.07, "isotope": "2H", "quadrupole_coupling_size_MHz": 0.186, "highest_NQR_line_MHz": 0.143}, "H6": {"Vzz_1e21_V_per_m2": 2.93, "asymmetry": 0.08, "isotope": "2H", "quadrupole_coupling_size_MHz": 0.203, "highest_NQR_line_MHz": 0.156}, "H7": {"Vzz_1e21_V_per_m2": 2.66, "asymmetry": 0.06, "isotope": "2H", "quadrupole_coupling_size_MHz": 0.184, "highest_NQR_line_MHz": 0.14}, "H8": {"Vzz_1e21_V_per_m2": 2.66, "asymmetry": 0.08, "isotope": "2H", "quadrupole_coupling_size_MHz": 0.184, "highest_NQR_line_MHz": 0.142}, "H9": {"Vzz_1e21_V_per_m2": 2.81, "asymmetry": 0.04, "isotope": "2H", "quadrupole_coupling_size_MHz": 0.194, "highest_NQR_line_MHz": 0.148}, "H10": {"Vzz_1e21_V_per_m2": 2.69, "asymmetry": 0.08, "isotope": "2H", "quadrupole_coupling_size_MHz": 0.186, "highest_NQR_line_MHz": 0.143}, "H11": {"Vzz_1e21_V_per_m2": 2.78, "asymmetry": 0.08, "isotope": "2H", "quadrupole_coupling_size_MHz": 0.192, "highest_NQR_line_MHz": 0.148}, "N1": {"Vzz_1e21_V_per_m2": -6.54, "asymmetry": 0.72, "isotope": "14N", "quadrupole_coupling_size_MHz": 3.23, "highest_NQR_line_MHz": 3.01}, "N2": {"Vzz_1e21_V_per_m2": -7.21, "asymmetry": 0.05, "isotope": "14N", "quadrupole_coupling_size_MHz": 3.56, "highest_NQR_line_MHz": 2.72}, "N3": {"Vzz_1e21_V_per_m2": -8.2, "asymmetry": 0.21, "isotope": "14N", "quadrupole_coupling_size_MHz": 4.05, "highest_NQR_line_MHz": 3.25}, "N4": {"Vzz_1e21_V_per_m2": -7.61, "asymmetry": 0.32, "isotope": "14N", "quadrupole_coupling_size_MHz": 3.76, "highest_NQR_line_MHz": 3.12}, "S": {"Vzz_1e21_V_per_m2": -21.5, "asymmetry": 0.88, "isotope": "33S", "quadrupole_coupling_size_MHz": 36.2, "highest_NQR_line_MHz": 20.3}, "Cl": {"Vzz_1e21_V_per_m2": 32.9, "asymmetry": 0.17, "Vzz_axis": "towards a neighbouring C", "isotope": "35Cl", "quadrupole_coupling_size_MHz": 65.1, "highest_NQR_line_MHz": 32.7}}}, "structure": {"cell": {"a": 7.35, "b": 8.519, "c": 9.609, "alpha": 111.3, "beta": 92.18, "gamma": 114.67}, "sites": [["C", "2i", 0.1098, 0.295, 0.4788], ["C", "2i", 0.225, 0.7561, 0.8895], ["C", "2i", 0.2332, 0.7473, 0.033], ["C", "2i", 0.2619, 0.6325, 0.6454], ["C", "2i", 0.2648, 0.9102, 0.1556], ["C", "2i", 0.263, 0.2168, 0.8002], ["C", "2i", 0.2652, 0.0587, 0.006], ["C", "2i", 0.3216, 0.5342, 0.3889], ["H", "2i", 0.0049, 0.222, 0.3666], ["H", "2i", 0.0254, 0.2834, 0.568], ["H", "2i", 0.114, 0.0971, 0.7345], ["H", "2i", 0.2105, 0.2293, 0.4748], ["H", "2i", 0.2022, 0.4953, 0.2936], ["H", "2i", 0.221, 0.6219, 0.0445], ["H", "2i", 0.2751, 0.3449, 0.7915], ["H", "2i", 0.3498, 0.7757, 0.6525], ["H", "2i", 0.3859, 0.1862, 0.7592], ["H", "2i", 0.4026, 0.4503, 0.3468], ["H", "2i", 0.4284, 0.6849, 0.4319], ["N", "2i", 0.1987, 0.6015, 0.7629], ["N", "2i", 0.2302, 0.4941, 0.5109], ["N", "2i", 0.241, 0.915, 0.8779], ["N", "2i", 0.2793, 0.0667, 0.1487], ["S", "2i", 0.2864, 0.2689, 0.0006], ["Cl", "2i", 0.2954, 0.9187, 0.3406]], "relaxed_in": "r²SCAN+rVV10", "starting_structure": "a measured one from the Crystallography Open Database"}, "ground_state": {"method": "r²SCAN+rVV10", "program": "dft", "energy_above_hull_meV_per_atom": 242, "magnetic_order": "none"}, "notes_on_the_results": {"notes": ["By Löwdin's projections, Cl's p orbital along the axis of Vzz holds 1.30 electrons, and the two across it 1.93 each on average. These counts move charge from anions to cations, so they compare only between sites with like neighbours, and to about 0.03 electron. In our tests such counts followed large changes of a gradient, but not always those of about 10%.", "Where the asymmetry is near 1, Vzz's sign and axis say little."]}, "run_times": {"this_property": ["r²SCAN+rVV10 single point with electric field gradients (50 atoms, 100 k-points): 22 s on 16 vCPUs (AMD EPYC).", "r²SCAN+rVV10 single point (50 atoms, 100 k-points): 40 s on 16 vCPUs (AMD EPYC).", "Together these used 17 vCPU-minutes."]}}